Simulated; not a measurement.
{"material": "amorphous La₀.₆Ga₀.₄O₁.₅ on Si", "family": "amorphous insulators on silicon, germanium and other cubic channels", "design": {"channel": "Si", "host": "La", "guest": "Ga", "share": 0.4, "nitrogen": 0}, "what": "one periodic stack of amorphous La₀.₆Ga₀.₄O₁.₅ and Si(001), with two interfaces", "formula": "Ga18La26O82Si88", "method": "A stack is periodic, with two abrupt interfaces on Si(001), and has no native oxide, interlayer, hydrogen or fixed charge. The insulator has just enough extra anions to take the electrons of the faces' cut bonds. The insulator was melted and quenched between the faces by the learned potential PET-MAD, with every mass set to 25 u, under restraints that keep the channel whole, its back bonds free of anions, the anions apart and the film unpolarised. Then r²SCAN relaxed it for up to about eight steps at one k-point, with the channel's inner planes held, and lined up the two sides by the potentials at their atoms. The insulator's edges are medians over 6 cells of the glass alone, which PET-MAD quenched and r²SCAN relaxed. They are from PBE0 with 1/ε∞ of exact exchange, in one snapshot of PET-MAD's zero-point and 300 K vibrations. The channel's edges are HSE06's at r²SCAN's lattice, with the valence edge raised as spin–orbit coupling raises r²SCAN's. The code is our DFT code, but for the channel's lattice and spin–orbit shift and the glass's ε∞, which are VASP's.", "check_against_measurements": {"summary": "This method failed its check, against internal photoemission from one group on 12 channels and photoemission from seven groups on silicon. Between channels, a change in the insulator's conduction edge over the channel's valence edge was 0.68 eV off (root mean square), where 0.5 was allowed and predicting no change gives 0.70. A change of insulator was 0.69 eV off for electrons, against 0.64, and 0.87 for holes, against 0.92. Without silica, both were about twice as far off as predicting no change. Against internal photoemission, the conduction edges of insulators other than silica lay 0.5 eV too low on silicon, on average, and 0.5 eV too high on germanium. Barriers for holes were 0.7 eV too high on average, and Al₂O₃'s and HfO₂'s on silicon 0.9 to 2.3 eV too high. Nine of the alloy channels weren't compared, SiGe among them. The channel's gap, which the barrier for electrons subtracts, is unchecked, as are the density, the permittivity and the bonds.", "properties": {}}, "caveats": ["The potential feels no long-range field, and it sets where the ions near the interface end up, and so the interface's dipole. Melting eight pairs again in r²SCAN moved their mean barriers by up to 0.7 eV, and the standard errors leave that out.", "A stack has a gap if r²SCAN gives it over 0.3 eV at its one k-point. The others are averaged in, and the mean is unsound if they are the majority.", "By our own rule, a cell is partly crystallised if its cations' strongest Bragg peak is over half a perfect crystal's. Glassy ones have 0.15 to 0.4 of it, and some lie between.", "The hybrid's gaps of these glasses can miss those of real films by about 2 eV either way. Silica's is 9.9 eV against a measured 8.9 (Afanas'ev and Stesmans, 2000)."], "against_photoemission": "This very pair wasn't compared. In the check's AlLaO₃ on Si, the insulator's conduction edge over the channel's valence edge is within 0.1 eV of one group's measured value, and the barrier for holes is 0.36 eV above what follows from that group's gap of the insulator. In the check's LaLuO₃ on Si, the insulator's conduction edge over the channel's valence edge is 0.12 eV below one group's measured value, and the barrier for holes is 0.21 eV above what follows from that group's gap of the insulator. In the check's LaScO₃ on Si, the insulator's conduction edge over the channel's valence edge is 0.18 eV below one group's measured value, and the barrier for holes is within 0.1 eV of what follows from that group's gap of the insulator. This design may miss by another amount.", "this_stack": {"electron_barrier_ev": 1.355, "hole_barrier_ev": 2.887, "r2scan_gap_at_one_k_point_ev": 1.217}, "mean_of_all_stacks": {"electron_barrier_ev": 1.257, "hole_barrier_ev": 2.986, "percent_with_a_gap": 100.0}, "partly_crystallised": false, "strongest_bragg_peak_of_the_cations": 0.23, "mean_atom_of_the_channel_faces": {"bonds_to_insulator_anions": 2.0, "bonds_to_insulator_cations": 0.0, "bonds_along_the_face": 0.0, "share_with_under_four_bonds": 0.0}, "largest_force_left_ev_angstrom": 0.089, "quench_ps": 14.1, "structure_from_learned_potential": {"lattice_angstrom": [[10.88, 0.0, 0.0], [0.0, 10.88, 0.0], [0.0, 0.0, 31.993]], "sites_fractional": [["Si", 0.0146, 0.0032, 0.4237], ["Si", 0.2087, 0.2289, 0.4242], ["Si", 0.9762, 0.484, 0.4215], ["Si", 0.2709, 0.7681, 0.4246], ["Si", 0.4697, 0.9864, 0.4263], ["Si", 0.7973, 0.2529, 0.4302], ["Si", 0.5185, 0.5188, 0.4271], ["Si", 0.7237, 0.732, 0.4327], ["Si", 0.1177, 0.3753, 0.3804], ["Si", 0.3647, 0.1271, 0.3835], ["Si", 0.1267, 0.8688, 0.3817], ["Si", 0.3786, 0.6237, 0.3833], ["Si", 0.6314, 0.3642, 0.3904], ["Si", 0.8825, 0.1201, 0.3808], ["Si", 0.6235, 0.8782, 0.3879], ["Si", 0.8628, 0.6289, 0.3846], ["Si", 0.999, 0.2485, 0.3379], ["Si", 0.2481, 0.9987, 0.3395], ["Si", 0.9959, 0.7462, 0.341], ["Si", 0.2509, 0.5003, 0.3407], ["Si", 0.5008, 0.2506, 0.3433], ["Si", 0.7473, 0.998, 0.3418], ["Si", 0.503, 0.7525, 0.3413], ["Si", 0.7443, 0.4953, 0.3423], ["Si", 0.125, 0.125, 0.2975], ["Si", 0.375, 0.375, 0.2975], ["Si", 0.125, 0.625, 0.2975], ["Si", 0.375, 0.875, 0.2975], ["Si", 0.625, 0.125, 0.2975], ["Si", 0.875, 0.375, 0.2975], ["Si", 0.625, 0.625, 0.2975], ["Si", 0.875, 0.875, 0.2975], ["Si", 0.0, 0.0, 0.255], ["Si", 0.25, 0.25, 0.255], ["Si", 0.0, 0.5, 0.255], ["Si", 0.25, 0.75, 0.255], ["Si", 0.5, 0.0, 0.255], ["Si", 0.75, 0.25, 0.255], ["Si", 0.5, 0.5, 0.255], ["Si", 0.75, 0.75, 0.255], ["Si", 0.125, 0.375, 0.2125], ["Si", 0.375, 0.125, 0.2125], ["Si", 0.125, 0.875, 0.2125], ["Si", 0.375, 0.625, 0.2125], ["Si", 0.625, 0.375, 0.2125], ["Si", 0.875, 0.125, 0.2125], ["Si", 0.625, 0.875, 0.2125], ["Si", 0.875, 0.625, 0.2125], ["Si", 0.0, 0.25, 0.17], ["Si", 0.25, 0.0, 0.17], ["Si", 0.0, 0.75, 0.17], ["Si", 0.25, 0.5, 0.17], ["Si", 0.5, 0.25, 0.17], ["Si", 0.75, 0.0, 0.17], ["Si", 0.5, 0.75, 0.17], ["Si", 0.75, 0.5, 0.17], ["Si", 0.125, 0.125, 0.1275], ["Si", 0.375, 0.375, 0.1275], ["Si", 0.125, 0.625, 0.1275], ["Si", 0.375, 0.875, 0.1275], ["Si", 0.625, 0.125, 0.1275], ["Si", 0.875, 0.375, 0.1275], ["Si", 0.625, 0.625, 0.1275], ["Si", 0.875, 0.875, 0.1275], ["Si", 0.9982, 0.0011, 0.0836], ["Si", 0.2538, 0.2491, 0.0843], ["Si", 0.9998, 0.4985, 0.0841], ["Si", 0.254, 0.751, 0.0869], ["Si", 0.4992, 0.9976, 0.085], ["Si", 0.7534, 0.2476, 0.0823], ["Si", 0.5037, 0.4928, 0.0843], ["Si", 0.7521, 0.7504, 0.0841], ["Si", 0.1255, 0.3714, 0.0418], ["Si", 0.3805, 0.1234, 0.0414], ["Si", 0.1377, 0.8807, 0.0445], ["Si", 0.3785, 0.626, 0.0456], ["Si", 0.6239, 0.3661, 0.0382], ["Si", 0.8774, 0.1225, 0.0367], ["Si", 0.6234, 0.874, 0.0421], ["Si", 0.8773, 0.6257, 0.0403], ["Si", 0.026, 0.2331, 0.9949], ["Si", 0.236, 0.0247, 0.9979], ["Si", 0.0366, 0.7358, 0.0049], ["Si", 0.2383, 0.5194, 0.0048], ["Si", 0.5221, 0.2136, 0.9943], ["Si", 0.7302, 0.0061, 0.9968], ["Si", 0.5153, 0.7294, 0.0009], ["Si", 0.7284, 0.5175, 0.9991], ["La", 0.6308, 0.1396, 0.5201], ["O", 0.3056, 0.4799, 0.9623], ["Ga", 0.9974, 0.0285, 0.6504], ["O", 0.1851, 0.2122, 0.5514], ["Ga", 0.9683, 0.2587, 0.6179], ["O", 0.2347, 0.6251, 0.7661], ["O", 0.9825, 0.545, 0.5527], ["Ga", 0.3625, 0.7478, 0.6502], ["O", 0.3038, 0.9759, 0.5804], ["O", 0.7555, 0.9559, 0.5452], ["O", 0.9612, 0.4206, 0.6349], ["O", 0.7683, 0.9307, 0.9538], ["La", 0.9744, 0.5051, 0.9248], ["La", 0.2623, 0.7744, 0.927], ["La", 0.7346, 0.5443, 0.7849], ["La", 0.9609, 0.4705, 0.7105], ["La", 0.5993, 0.3055, 0.6999], ["O", 0.784, 0.0155, 0.809], ["Ga", 0.3001, 0.3638, 0.7312], ["O", 0.9274, 0.2615, 0.5616], ["O", 0.3578, 0.5983, 0.6241], ["O", 0.865, 0.6966, 0.9016], ["La", 0.639, 0.6387, 0.9073], ["O", 0.3665, 0.8795, 0.4397], ["O", 0.5091, 0.6092, 0.7862], ["O", 0.4367, 0.265, 0.5288], ["O", 0.2746, 0.3487, 0.7892], ["La", 0.1586, 0.1512, 0.7614], ["O", 0.9242, 0.9584, 0.8844], ["O", 0.7927, 0.2045, 0.8803], ["O", 0.1315, 0.6225, 0.9885], ["O", 0.2387, 0.0051, 0.6992], ["Ga", 0.3077, 0.3253, 0.5609], ["O", 0.8159, 0.7957, 0.7607], ["La", 0.4632, 0.8115, 0.8256], ["O", 0.2849, 0.9779, 0.9529], ["O", 0.4237, 0.4686, 0.7161], ["O", 0.9579, 0.9364, 0.4642], ["Ga", 0.5309, 0.4049, 0.5174], ["O", 0.4663, 0.7612, 0.9545], ["Ga", 0.8672, 0.8055, 0.7042], ["O", 0.8941, 0.3675, 0.4417], ["O", 0.9803, 0.9375, 0.6975], ["Ga", 0.4663, 0.4698, 0.6166], ["O", 0.1735, 0.7223, 0.557], ["O", 0.2225, 0.7148, 0.4691], ["O", 0.0968, 0.1672, 0.6421], ["O", 0.5404, 0.1168, 0.6679], ["O", 0.7195, 0.8843, 0.6939], ["O", 0.4788, 0.8627, 0.6355], ["La", 1.0, 0.1888, 0.8733], ["La", 0.1552, 0.8156, 0.7249], ["O", 0.3793, 0.7532, 0.7082], ["La", 0.0563, 0.3775, 0.5141], ["O", 0.1588, 0.5883, 0.8931], ["O", 0.5157, 0.8104, 0.5389], ["O", 0.6682, 0.483, 0.8571], ["Ga", 0.3917, 0.616, 0.7439], ["Ga", 0.1625, 0.8765, 0.5847], ["O", 0.9702, 0.6783, 0.6908], ["O", 0.4776, 0.9804, 0.8733], ["O", 0.6249, 0.6272, 0.9894], ["O", 0.9937, 0.3989, 0.8657], ["Ga", 0.6924, 0.7996, 0.5333], ["Ga", 0.8962, 0.8475, 0.9263], ["La", 0.3637, 0.1462, 0.8956], ["O", 0.1991, 0.7874, 0.6381], ["O", 0.7564, 0.4437, 0.7237], ["Ga", 0.4629, 0.9156, 0.5808], ["O", 0.6135, 0.4219, 0.6372], ["La", 0.3133, 0.1348, 0.6436], ["O", 0.7158, 0.3138, 0.7981], ["Ga", 0.7215, 0.9486, 0.7545], ["Ga", 0.6927, 0.3145, 0.8562], ["O", 0.451, 0.245, 0.9524], ["La", 0.7751, 0.4847, 0.5802], ["La", 0.359, 0.648, 0.5252], ["O", 0.1213, 0.9398, 0.5258], ["O", 0.1292, 0.1256, 0.9858], ["La", 0.6853, 0.0054, 0.6349], ["O", 0.4962, 0.0517, 0.4712], ["O", 0.7675, 0.7645, 0.4802], ["O", 0.1854, 0.101, 0.8407], ["O", 0.3137, 0.94, 0.7799], ["O", 0.5366, 0.2427, 0.8608], ["O", 0.6677, 0.7963, 0.857], ["O", 0.9461, 0.5578, 0.7835], ["La", 0.4481, 0.417, 0.8292], ["O", 0.5435, 0.0617, 0.5806], ["O", 0.9725, 0.2057, 0.7913], ["La", 0.1219, 0.4974, 0.8175], ["O", 0.8593, 0.1334, 0.6371], ["O", 0.7485, 0.6797, 0.5666], ["O", 0.3731, 0.2137, 0.7185], ["O", 0.9946, 0.2915, 0.9498], ["O", 0.0664, 0.8943, 0.7909], ["O", 0.4259, 0.5858, 0.8822], ["La", 0.8956, 0.8208, 0.8274], ["La", 0.0205, 0.7336, 0.5007], ["O", 0.1355, 0.3471, 0.7197], ["O", 0.1177, 0.109, 0.4406], ["O", 0.4973, 0.5123, 0.5602], ["O", 0.7695, 0.4856, 0.9518], ["O", 0.6175, 0.6268, 0.4393], ["O", 0.3547, 0.3362, 0.6166], ["O", 0.237, 0.2819, 0.4701], ["O", 0.2558, 0.8293, 0.8612], ["O", 0.6867, 0.3581, 0.5258], ["O", 0.7909, 0.1705, 0.472], ["Ga", 0.199, 0.9393, 0.8234], ["O", 0.4579, 0.4872, 0.4731], ["La", 0.6783, 0.0193, 0.8788], ["La", 0.2809, 0.0786, 0.5071], ["La", 0.1228, 0.5767, 0.6076], ["O", 0.0261, 0.807, 0.9597], ["O", 0.011, 0.9427, 0.6006], ["La", 0.9429, 0.048, 0.5341], ["La", 0.4475, 0.98, 0.7213], ["Ga", 0.8078, 0.1747, 0.7827], ["O", 0.2309, 0.4729, 0.5491], ["Ga", 0.2976, 0.4945, 0.906], ["O", 0.6301, 0.1109, 0.9809], ["O", 0.5673, 0.9083, 0.7728], ["O", 0.7247, 0.1181, 0.7357], ["O", 0.0324, 0.5453, 0.4636], ["O", 0.2909, 0.3548, 0.8753]]}, "structure_after_r2scan": {"lattice_angstrom": [[10.88, 0.0, 0.0], [0.0, 10.88, 0.0], [0.0, 0.0, 31.993]], "sites_fractional": [["Si", 0.0141, 0.0036, 0.4224], ["Si", 0.2054, 0.2307, 0.4235], ["Si", 0.975, 0.4863, 0.4204], ["Si", 0.2708, 0.7704, 0.4237], ["Si", 0.4684, 0.9883, 0.426], ["Si", 0.7969, 0.2552, 0.4296], ["Si", 0.5178, 0.522, 0.4262], ["Si", 0.7228, 0.734, 0.4315], ["Si", 0.1168, 0.3775, 0.3798], ["Si", 0.3639, 0.1295, 0.3836], ["Si", 0.1264, 0.8694, 0.3809], ["Si", 0.3777, 0.6253, 0.3828], ["Si", 0.6302, 0.3655, 0.3905], ["Si", 0.8808, 0.1217, 0.3806], ["Si", 0.6226, 0.8808, 0.3877], ["Si", 0.8622, 0.6312, 0.384], ["Si", 0.9988, 0.2485, 0.3377], ["Si", 0.2488, 0.9998, 0.3393], ["Si", 0.9963, 0.7465, 0.3404], ["Si", 0.2512, 0.5008, 0.3403], ["Si", 0.5007, 0.2511, 0.3429], ["Si", 0.7475, 0.9986, 0.3412], ["Si", 0.5032, 0.7533, 0.341], ["Si", 0.7442, 0.4956, 0.342], ["Si", 0.125, 0.125, 0.2975], ["Si", 0.375, 0.375, 0.2975], ["Si", 0.125, 0.625, 0.2975], ["Si", 0.375, 0.875, 0.2975], ["Si", 0.625, 0.125, 0.2975], ["Si", 0.875, 0.375, 0.2975], ["Si", 0.625, 0.625, 0.2975], ["Si", 0.875, 0.875, 0.2975], ["Si", 0.0, 0.0, 0.255], ["Si", 0.25, 0.25, 0.255], ["Si", 0.0, 0.5, 0.255], ["Si", 0.25, 0.75, 0.255], ["Si", 0.5, 0.0, 0.255], ["Si", 0.75, 0.25, 0.255], ["Si", 0.5, 0.5, 0.255], ["Si", 0.75, 0.75, 0.255], ["Si", 0.125, 0.375, 0.2125], ["Si", 0.375, 0.125, 0.2125], ["Si", 0.125, 0.875, 0.2125], ["Si", 0.375, 0.625, 0.2125], ["Si", 0.625, 0.375, 0.2125], ["Si", 0.875, 0.125, 0.2125], ["Si", 0.625, 0.875, 0.2125], ["Si", 0.875, 0.625, 0.2125], ["Si", 0.0, 0.25, 0.17], ["Si", 0.25, 0.0, 0.17], ["Si", 0.0, 0.75, 0.17], ["Si", 0.25, 0.5, 0.17], ["Si", 0.5, 0.25, 0.17], ["Si", 0.75, 0.0, 0.17], ["Si", 0.5, 0.75, 0.17], ["Si", 0.75, 0.5, 0.17], ["Si", 0.125, 0.125, 0.1275], ["Si", 0.375, 0.375, 0.1275], ["Si", 0.125, 0.625, 0.1275], ["Si", 0.375, 0.875, 0.1275], ["Si", 0.625, 0.125, 0.1275], ["Si", 0.875, 0.375, 0.1275], ["Si", 0.625, 0.625, 0.1275], ["Si", 0.875, 0.875, 0.1275], ["Si", 0.9982, 0.002, 0.0836], ["Si", 0.2528, 0.2499, 0.0844], ["Si", 0.9995, 0.4994, 0.0842], ["Si", 0.2534, 0.7515, 0.087], ["Si", 0.4981, 0.9988, 0.0853], ["Si", 0.7527, 0.248, 0.0823], ["Si", 0.5035, 0.4933, 0.0843], ["Si", 0.7512, 0.7508, 0.0845], ["Si", 0.1247, 0.3728, 0.0417], ["Si", 0.3791, 0.1243, 0.0416], ["Si", 0.1378, 0.8819, 0.0445], ["Si", 0.3773, 0.6263, 0.0457], ["Si", 0.6236, 0.3672, 0.038], ["Si", 0.877, 0.1238, 0.0366], ["Si", 0.6217, 0.8743, 0.0428], ["Si", 0.8765, 0.627, 0.0406], ["Si", 0.0251, 0.2351, 0.9949], ["Si", 0.2348, 0.0265, 0.9979], ["Si", 0.0352, 0.7376, 0.0052], ["Si", 0.2369, 0.521, 0.0047], ["Si", 0.5206, 0.2149, 0.9948], ["Si", 0.728, 0.007, 0.9979], ["Si", 0.5142, 0.7307, 0.0014], ["Si", 0.7278, 0.5201, 0.9995], ["La", 0.6283, 0.1465, 0.5195], ["O", 0.3029, 0.4834, 0.9617], ["Ga", 0.9941, 0.0346, 0.6497], ["O", 0.1844, 0.2165, 0.5521], ["Ga", 0.9641, 0.2636, 0.6164], ["O", 0.2341, 0.6327, 0.7656], ["O", 0.9799, 0.5553, 0.5509], ["Ga", 0.3604, 0.7539, 0.6493], ["O", 0.302, 0.981, 0.5793], ["O", 0.753, 0.9621, 0.544], ["O", 0.9556, 0.4264, 0.6325], ["O", 0.7658, 0.9313, 0.9547], ["La", 0.9722, 0.5092, 0.9237], ["La", 0.2612, 0.7785, 0.927], ["La", 0.7329, 0.5437, 0.7847], ["La", 0.9564, 0.4762, 0.7083], ["La", 0.5922, 0.312, 0.6982], ["O", 0.7751, 0.0193, 0.8094], ["Ga", 0.2955, 0.3704, 0.7304], ["O", 0.9257, 0.2661, 0.5598], ["O", 0.3526, 0.6027, 0.6241], ["O", 0.8625, 0.702, 0.9009], ["La", 0.6371, 0.6421, 0.9075], ["O", 0.3658, 0.8814, 0.4394], ["O", 0.5073, 0.6143, 0.7854], ["O", 0.434, 0.2718, 0.5275], ["O", 0.2731, 0.3537, 0.7882], ["La", 0.1514, 0.1575, 0.7619], ["O", 0.9205, 0.9647, 0.8852], ["O", 0.7857, 0.2089, 0.8805], ["O", 0.1299, 0.6245, 0.9888], ["O", 0.2363, 0.01, 0.6983], ["Ga", 0.3058, 0.3311, 0.5603], ["O", 0.8171, 0.8027, 0.7593], ["La", 0.4608, 0.817, 0.8255], ["O", 0.2826, 0.9817, 0.9525], ["O", 0.4195, 0.4752, 0.7152], ["O", 0.9576, 0.9369, 0.463], ["Ga", 0.528, 0.412, 0.5167], ["O", 0.4657, 0.7638, 0.9549], ["Ga", 0.8672, 0.8104, 0.7027], ["O", 0.8935, 0.37, 0.4408], ["O", 0.9786, 0.944, 0.697], ["Ga", 0.4632, 0.4774, 0.6158], ["O", 0.1719, 0.7299, 0.5557], ["O", 0.2207, 0.7172, 0.4681], ["O", 0.0921, 0.1746, 0.642], ["O", 0.5367, 0.123, 0.6665], ["O", 0.7192, 0.8858, 0.6916], ["O", 0.4791, 0.864, 0.6332], ["La", 0.9935, 0.1923, 0.8733], ["La", 0.1542, 0.8221, 0.725], ["O", 0.376, 0.7605, 0.7072], ["La", 0.0541, 0.3842, 0.5137], ["O", 0.1561, 0.5942, 0.8926], ["O", 0.5125, 0.8148, 0.537], ["O", 0.667, 0.4879, 0.8569], ["Ga", 0.3909, 0.6234, 0.7429], ["Ga", 0.1599, 0.8839, 0.5835], ["O", 0.9707, 0.6838, 0.689], ["O", 0.4735, 0.9906, 0.8718], ["O", 0.6238, 0.6292, 0.9898], ["O", 0.9894, 0.4034, 0.8646], ["Ga", 0.6895, 0.8064, 0.5319], ["Ga", 0.8948, 0.851, 0.9266], ["La", 0.3588, 0.1542, 0.8948], ["O", 0.1968, 0.7936, 0.6369], ["O", 0.7532, 0.4442, 0.723], ["Ga", 0.4606, 0.9201, 0.5793], ["O", 0.6115, 0.4302, 0.6359], ["La", 0.3082, 0.141, 0.6423], ["O", 0.709, 0.3158, 0.7979], ["Ga", 0.7181, 0.9499, 0.7533], ["Ga", 0.6867, 0.3187, 0.8561], ["O", 0.4506, 0.2464, 0.9525], ["La", 0.7705, 0.4934, 0.5793], ["La", 0.3567, 0.6546, 0.5246], ["O", 0.1193, 0.9473, 0.5251], ["O", 0.1279, 0.1273, 0.9861], ["La", 0.6813, 0.0091, 0.6342], ["O", 0.4952, 0.0532, 0.4711], ["O", 0.7665, 0.7673, 0.4792], ["O", 0.1792, 0.1065, 0.8408], ["O", 0.3094, 0.9495, 0.78], ["O", 0.5294, 0.2529, 0.8606], ["O", 0.66, 0.803, 0.8586], ["O", 0.9435, 0.5593, 0.7817], ["La", 0.4438, 0.4259, 0.8286], ["O", 0.54, 0.0663, 0.5792], ["O", 0.9653, 0.2052, 0.7904], ["La", 0.119, 0.5026, 0.8165], ["O", 0.8554, 0.1382, 0.6355], ["O", 0.7448, 0.6891, 0.5665], ["O", 0.3687, 0.2219, 0.7164], ["O", 0.9953, 0.2934, 0.9494], ["O", 0.0635, 0.8982, 0.7914], ["O", 0.4228, 0.5921, 0.8817], ["La", 0.8894, 0.8305, 0.8273], ["La", 0.018, 0.7371, 0.4994], ["O", 0.1296, 0.3547, 0.7202], ["O", 0.1169, 0.1095, 0.4391], ["O", 0.4953, 0.5198, 0.5594], ["O", 0.7685, 0.4897, 0.952], ["O", 0.6179, 0.6282, 0.4388], ["O", 0.3557, 0.3409, 0.6156], ["O", 0.2296, 0.284, 0.4699], ["O", 0.2537, 0.8357, 0.8613], ["O", 0.6836, 0.365, 0.5258], ["O", 0.7921, 0.1736, 0.4719], ["Ga", 0.1959, 0.9448, 0.8238], ["O", 0.4553, 0.4929, 0.4722], ["La", 0.6731, 0.0229, 0.8816], ["La", 0.2795, 0.0846, 0.5065], ["La", 0.1182, 0.5875, 0.6069], ["O", 0.0242, 0.8085, 0.9598], ["O", 0.009, 0.9491, 0.5998], ["La", 0.9407, 0.0549, 0.5326], ["La", 0.4434, 0.9916, 0.7223], ["Ga", 0.7994, 0.1764, 0.7826], ["O", 0.2286, 0.4783, 0.5487], ["Ga", 0.294, 0.4996, 0.9055], ["O", 0.6283, 0.1111, 0.9815], ["O", 0.5644, 0.9056, 0.7707], ["O", 0.7178, 0.1187, 0.7353], ["O", 0.0305, 0.5486, 0.4625], ["O", 0.2845, 0.3616, 0.8741]]}, "definitions": "The barrier for holes is the channel's valence edge less the insulator's, and that for electrons is the insulator's conduction edge less the channel's. By our own rule, the glass's valence edge passes over one filled level for every 20 anions, which in oxides usually puts it 0.2 to 0.7 eV under the highest, and with nitrogen can put it further. Its conduction edge passes over up to as many empty levels that are spread over fewer than ten atoms.", "run_times": ["r²SCAN and HSE06 on the channel's crystal in our DFT code (8 atoms): 26 s on 16 vCPUs (Intel Xeon).", "melt, quench and vibrations of the glass with PET-MAD, 6 runs (100 atoms): 925 to 2,149 s each on 4 vCPUs (AMD EPYC, Intel Xeon).", "r²SCAN relaxation of the glass in our DFT code, 6 runs (100 atoms): 144 to 600 s each on 16 vCPUs (AMD EPYC).", "levels of the glass in our DFT code, once with HSE06 and twice with dielectric-dependent PBE0, 6 runs (100 atoms): 343 to 1,923 s each on 16 vCPUs (AMD EPYC, Intel Xeon).", "melt and quench of the insulator on the channel with PET-MAD, 10 runs (214 atoms): 985 to 3,556 s each on 16 vCPUs (AMD EPYC).", "r²SCAN relaxation of the stack in our DFT code, 10 runs (214 atoms): 149 to 768 s each on 16 vCPUs (AMD EPYC, Intel Xeon)."]}